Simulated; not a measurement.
{"material": "amorphous Zr₆₅Ta₂₉La₆ oxide", "family": "amorphous high-κ oxides", "design": {"base": "Zr", "second": "Ta", "second_percent": 29, "third": "La", "third_percent": 6, "fourth": null, "fourth_percent": 0, "nitrogen": 0}, "nominal_atomic_percent": {"La": 1.93, "O": 67.9, "Ta": 9.31, "Zr": 20.87}, "method": "One cell of this glass, which learned potentials quenched from the melt and DFT then relaxed. One cell's values scatter about the glass's. Springs kept the hot anions from pairing. So fast a quench leaves more disorder than a real glass has, and the composition may really crystallise or unmix. VASP then calculated the cells in r²SCAN+rVV10 at one k-point, without spin. A cell counts as relaxed if no force is over 0.15 eV/Å. A learned potential proposes how the ions follow a strain or a field, and directions in which it slides are pinned. That can leave one cell's modulus a fifth too high. The moduli are Voigt's averages, an upper bound. Neighbours are counted within 1.32 times the cation's usual distance to its three nearest anions, and their means are over the cations. The mean bond length averages each kind of bond's median. The formation energy is from the elements' crystals and molecules, whose runs had their own cutoff and k-meshes, with no correction. The electrons' responses are plain r²SCAN's. The spectrum is of independent electrons on a finer mesh, with the empty bands raised by HSE06's shift. Tauc's line is fitted where α is 30,000 to 200,000 per cm, and no gap is given where it ends well below the cells' lowest transitions. The index is at 633 nm, from ε∞ in a finite field, with that spectrum's dispersion.", "check_against_measurements": {"summary": "Against measurements on dense films and bulk glasses of oxides and oxynitrides, this method's mean error, and its root-mean-square error in a change, were: density 1% low and 5% (45 cases); Young's modulus 18% low and 21% (29 cases); index 1% high and 3% (34 cases); dielectric constant κ 3% low and 37% (76 cases); Tauc gap 13% low and 23% (31 cases, and 1 with no value). Over amorphous materials of all sorts, they were 1% high and 2% for 50 bond lengths, and 1% high and 13% for 53 coordination numbers. No formation energy or thermal conductivity was compared.", "properties": {"density": {"bar": "met", "least_change_taken_as_resolved": "12%"}, "Young's modulus": {"bar": "missed, with an error in a change of 21% (23% among films), against a bar of 11% and 64% for predicting no change", "least_change_taken_as_resolved": "26%"}, "refractive index": {"bar": "missed, with an error in a change of 4.1% among films, against a bar of 3.5% and 19% for predicting no change", "least_change_taken_as_resolved": "7%"}, "dielectric constant κ": {"bar": "missed, with an error in a change of 37% (45% among films), against a bar of 15% and 90% for predicting no change", "least_change_taken_as_resolved": "57%"}, "Tauc gap": {"bar": "missed, with an error in a change of 23%, against a bar of 9% and 39% for predicting no change", "least_change_taken_as_resolved": "26%"}, "mean bond length": {"bar": "missed, with an error in a change of 2.7% among films, against a bar of 2% and 22% for predicting no change", "least_change_taken_as_resolved": "4%"}, "mean coordination number": {"bar": "missed, with an error in a change of 13% (15% among films), against a bar of 10% and 69% for predicting no change", "least_change_taken_as_resolved": "17%"}}}, "known_limit": "In the comparison with measurements, five of nine films with much La or Zr had a calculated κ of 1.6 to 1.8 times the measured one, though two of LaLuO₃ had a third too little. So a rise in κ that comes from adding either may not be real.", "atoms_in_the_cell": {"La": 2, "O": 70, "Ta": 10, "Zr": 21}, "density_g_per_cm3": 6.372, "youngs_modulus_gpa": 127.991, "mean_coordination": 6.485, "mean_bond_length_angstrom": 2.122, "formation_energy_ev_per_atom": -3.464, "static_dielectric_constant": 20.829, "refractive_index": 2.147, "tauc_gap_ev": 4.769, "bulk_modulus_gpa": 104.569, "shear_modulus_gpa": 49.379, "electronic_dielectric_constant": 4.443, "hse06_gap_between_levels_at_gamma_ev": 4.652, "failures": [], "structure_from_the_learned_potential": {"cubic_cell_side_angstrom": 11.054, "positions_angstrom": {"La": [[7.857, 0.662, 2.678], [5.753, 10.431, 10.384]], "O": [[9.455, 8.258, 0.4], [4.225, 7.801, 8.084], [3.395, 1.232, 1.226], [8.271, 10.442, 9.79], [6.559, 6.794, 6.396], [2.433, 10.713, 3.772], [5.551, 1.684, 3.295], [3.004, 2.131, 4.071], [3.56, 6.681, 1.231], [6.247, 4.697, 7.946], [5.12, 10.58, 6.264], [9.806, 1.483, 10.533], [0.592, 6.685, 1.123], [3.566, 9.206, 10.387], [7.282, 3.439, 5.973], [8.514, 5.915, 8.007], [0.611, 7.946, 5.993], [6.629, 3.978, 2.063], [3.467, 5.647, 6.249], [5.625, 8.199, 0.218], [2.861, 8.329, 2.957], [0.378, 8.305, 3.223], [1.693, 6.312, 4.267], [8.309, 3.546, 9.842], [8.994, 9.921, 7.094], [3.99, 3.59, 0.638], [6.21, 0.85, 8.642], [2.088, 4.713, 2.393], [10.37, 5.116, 3.448], [6.469, 9.21, 8.152], [3.658, 2.893, 9.157], [8.825, 9.315, 3.886], [7.475, 9.231, 1.697], [0.381, 3.16, 8.747], [9.927, 3.737, 1.427], [7.403, 5.437, 4.354], [4.906, 10.315, 2.318], [1.94, 9.293, 7.87], [11.054, 1.833, 6.305], [0.703, 9.318, 10.951], [6.249, 6.783, 2.151], [8.483, 1.486, 7.504], [2.454, 0.641, 9.989], [0.925, 3.539, 4.517], [9.775, 4.265, 6.134], [0.824, 5.526, 6.927], [10.341, 5.441, 9.997], [5.486, 5.666, 10.506], [5.451, 8.156, 4.206], [1.216, 3.26, 0.276], [7.193, 9.026, 5.84], [6.982, 1.094, 0.326], [3.299, 5.581, 8.772], [8.036, 5.673, 0.585], [4.74, 3.491, 5.693], [3.127, 8.381, 5.699], [1.836, 7.38, 9.52], [4.547, 4.715, 3.447], [9.019, 6.922, 5.71], [7.593, 7.416, 9.79], [8.734, 7.083, 2.62], [0.723, 10.392, 5.435], [10.19, 8.145, 8.532], [9.896, 10.567, 1.679], [7.503, 0.822, 5.097], [2.384, 3.319, 6.696], [8.229, 3.012, 3.642], [10.014, 1.138, 4.096], [0.824, 1.886, 2.503], [0.148, 10.766, 8.916]], "Ta": [[7.479, 7.588, 0.698], [0.491, 3.679, 2.516], [1.762, 8.974, 4.575], [9.751, 8.816, 2.394], [3.889, 0.822, 2.939], [2.843, 2.437, 10.768], [7.689, 5.239, 6.42], [1.912, 6.685, 2.361], [0.556, 3.538, 6.994], [1.966, 9.91, 9.662]], "Zr": [[8.12, 8.124, 7.726], [2.377, 7.043, 7.347], [8.979, 2.151, 5.579], [8.463, 4.875, 2.5], [5.073, 5.0, 1.441], [7.363, 5.325, 9.618], [4.832, 8.335, 2.293], [3.025, 4.234, 4.739], [10.81, 6.061, 5.264], [7.878, 1.546, 9.571], [6.161, 3.45, 4.169], [4.232, 4.177, 7.657], [4.0, 7.126, 9.989], [10.356, 3.508, 10.437], [7.441, 7.66, 4.342], [0.914, 1.236, 4.463], [10.937, 9.675, 7.246], [10.98, 7.248, 10.234], [7.047, 11.013, 6.89], [5.167, 8.67, 6.379], [10.006, 10.538, 10.616]]}}, "structure_relaxed_by_dft": {"cubic_cell_side_angstrom": 11.011, "positions_angstrom": {"La": [[7.875, 0.718, 2.645], [5.46, 10.519, 10.344]], "O": [[9.434, 8.25, 0.467], [4.194, 7.721, 8.064], [3.345, 1.401, 1.238], [8.257, 10.241, 9.618], [6.134, 6.617, 5.964], [2.464, 10.622, 3.747], [5.545, 1.625, 3.253], [3.007, 2.102, 4.075], [3.553, 6.637, 1.206], [6.242, 4.749, 7.929], [5.093, 10.556, 6.141], [9.748, 1.439, 10.484], [0.59, 6.489, 1.067], [3.481, 9.029, 10.401], [7.326, 3.518, 5.931], [8.262, 6.273, 7.848], [0.573, 7.892, 5.992], [6.637, 3.876, 2.001], [3.447, 5.579, 6.233], [5.663, 8.268, 0.264], [2.86, 8.25, 2.95], [0.405, 8.205, 3.158], [1.693, 6.303, 4.272], [8.234, 3.501, 9.766], [9.011, 10.04, 7.057], [3.923, 3.719, 0.505], [6.151, 0.91, 8.567], [2.14, 4.667, 2.452], [10.37, 5.055, 3.402], [6.253, 9.286, 8.215], [3.661, 2.831, 9.067], [8.849, 9.243, 4.028], [7.504, 9.176, 1.898], [0.54, 3.127, 8.831], [9.877, 3.667, 1.396], [7.319, 5.368, 4.206], [4.805, 10.334, 2.037], [1.953, 9.256, 7.853], [0.057, 1.754, 6.349], [0.706, 9.249, 10.941], [6.191, 6.778, 2.203], [8.431, 1.532, 7.474], [2.669, 0.578, 9.976], [0.95, 3.504, 4.489], [9.891, 4.156, 6.171], [0.86, 5.463, 6.952], [10.033, 5.427, 9.846], [5.58, 5.705, 10.474], [5.48, 8.438, 4.131], [1.176, 3.308, 0.352], [7.201, 8.824, 6.05], [6.97, 1.002, 0.286], [3.306, 5.496, 8.773], [7.995, 5.667, 0.618], [4.772, 3.459, 5.659], [3.129, 8.304, 5.689], [1.759, 7.246, 9.441], [4.571, 4.653, 3.406], [8.917, 6.7, 5.502], [7.623, 7.469, 9.871], [8.718, 7.044, 2.62], [0.753, 10.313, 5.398], [10.187, 8.291, 8.64], [9.857, 10.536, 1.684], [7.441, 0.904, 5.056], [2.429, 3.254, 6.639], [8.254, 2.982, 3.615], [9.996, 1.128, 4.129], [0.828, 1.816, 2.502], [0.217, 10.792, 8.941]], "Ta": [[7.465, 7.582, 0.788], [0.518, 3.62, 2.464], [1.761, 8.861, 4.557], [9.697, 8.803, 2.466], [3.865, 0.821, 2.905], [2.804, 2.493, 10.689], [7.473, 5.383, 6.308], [1.9, 6.616, 2.339], [0.624, 3.467, 7.031], [1.958, 9.873, 9.643]], "Zr": [[8.096, 8.467, 8.075], [2.356, 6.97, 7.323], [8.994, 2.188, 5.589], [8.454, 4.832, 2.492], [5.124, 4.978, 1.431], [7.467, 5.384, 9.546], [4.789, 8.37, 2.247], [3.029, 4.218, 4.697], [10.759, 5.95, 5.263], [7.834, 1.511, 9.502], [6.175, 3.398, 4.147], [4.262, 4.121, 7.602], [3.992, 7.007, 9.963], [10.267, 3.47, 10.384], [7.36, 7.653, 4.269], [0.958, 1.212, 4.473], [10.939, 9.721, 7.215], [10.914, 7.164, 10.216], [6.947, 0.024, 6.796], [5.138, 8.621, 6.402], [9.963, 10.413, 10.581]]}}, "run_times": ["melt and quench on the learned potential PET-MAD-S 1.6 (with VASP's single points, to correct its pressure), 6 runs (97 to 103 atoms): 6,310 to 9,721 s each on 4 vCPUs (AMD EPYC).", "r²SCAN+rVV10 relaxation in VASP, 6 runs (97 to 103 atoms): 1,111 to 4,047 s each on 16 vCPUs (AMD EPYC, Intel Xeon).", "r²SCAN response to a field in VASP, 4 runs (97 to 103 atoms): 1,891 to 4,291 s each on 16 vCPUs (AMD EPYC, Intel Xeon).", "r²SCAN+rVV10 force constants in VASP, 4 runs (97 to 103 atoms): 681 to 1,149 s each on 16 vCPUs (AMD EPYC, Intel Xeon).", "r²SCAN+rVV10 elastic constants in VASP, 6 runs (97 to 103 atoms): 666 to 3,543 s each on 16 vCPUs (AMD EPYC, Intel Xeon).", "HSE06 levels in VASP, 4 runs (97 to 103 atoms): 261 to 406 s each on 16 vCPUs (AMD EPYC, Intel Xeon).", "r²SCAN optical spectrum in VASP, 4 runs (97 to 103 atoms): 1,055 to 1,449 s each on 16 vCPUs (AMD EPYC).", "r²SCAN response to a field in VASP (again, by damped steps, as the Born charges had missed their sum rule) (97 atoms): 2,878 s on 16 vCPUs (Intel Xeon)."]}